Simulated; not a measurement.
{"formula": "Ca2Pd2Ga", "space_group": "C2/c", "property": "Seebeck coefficient against doping and temperature", "of": {"carriers": "electrons"}, "method": {"name": "Boltzmann equation at a constant relaxation time, on HSE06's bands with spin–orbit coupling, as our own script fitted them to its levels and r²SCAN's", "program": "The DFT code and BoltzTraP2 26.3.1", "known_error": "In our tests on five undoped semimetals at 300 K, it had the wrong sign in two, and missed the measured coefficients by 8 to 79 μV/K, while it gave another, Fe₂VAl, a false gap of about 1 eV. In later tests with the DFT code on ScAs and WSi₂, whose bands overlap by over 1 eV, it had the right signs, and missed their small coefficients by up to 7 μV/K. Our only test on a doped crystal whose bands overlap by over 0.1 eV in r²SCAN was Cu₃SbSe₄, which is really a semiconductor, and there it missed measured coefficients by up to 370 μV/K."}, "notes": ["Each mass is that of one parabolic band with as many electrons and the same conductivity or Seebeck coefficient. Those are of the electrons alone, and count the undoped crystal's own among them.", "The values without an axis are for grains of all orientations side by side. In so low a symmetry the axes are the conductivity's principal ones, which are found anew at each doping and temperature.", "While one sign of carrier conducts, the coefficient depends on how the relaxation time changes with energy, and not on its length. The second set of values has scattering in proportion to the density of states, which in doped crystals missed measurements by more, nearly always falling short, and sometimes had the wrong sign. Among undoped semimetals it had the measured sign in CoSi, NbP, NbAs, TaAs and ScAs, but on r²SCAN's bands not in Fe₂VAl.", "Doping only moves the Fermi level in the static crystal's bands, which is crude at 10²¹ per cm³. Phonon drag and polarons are left out, and whether the crystal can be so doped or so heated isn't calculated."], "caution": "Some of these results are doubtful; see the notes after them.", "values": {"seebeck_coefficient_microvolt_per_K": null}, "structure": {"cell": {"a": 9.877, "b": 5.682, "c": 7.802, "beta": 103.09}, "sites": [["Ca", "8f", 0.1499, 0.1359, 0.1497], ["Pd", "8f", 0.1278, 0.3679, 0.5026], ["Ga", "4e", 0, 0.6337, 0.25]], "relaxed_in": "r²SCAN", "starting_structure": "a calculated one from the Materials Project"}, "ground_state": {"method": "r²SCAN", "program": "dft", "energy_above_hull_meV_per_atom": 0, "magnetic_order": "none"}, "notes_on_the_results": {"notes": ["The interpolation misses further points by about 17 meV, which is more than our check allows. So the figures are only a guide, and aren't counted as this crystal's values.", "The bands are r²SCAN's, corrected by a fit to HSE06's own levels at 62 k-points. Near the edges the fit misses a point that is left out of it by about 28 meV, on average.", "The bands have an overlap of 1.01 eV, against an overlap of 0.83 eV in r²SCAN with spin–orbit coupling. A narrow gap or an overlap can change much with the method, and these results with it. HSE06 was made self-consistent on a thin k-mesh, which can widen a narrow gap by about 0.05 eV.", "Within 0.3 eV of their bottom, the conduction bands have minima at a point near k = (0.33, 0.55, 0.04) (4 valleys). Here k is in the reciprocal axes of the conventional cell. Valleys with a barrier of under 15 meV between them count as one.", "BoltzTraP2 interpolated the bands from 648 k-points that symmetry leaves distinct, and misses further points in and around the overlap by about 17 meV.", "If the real crystal has a gap, even HSE06 may leave it too narrow or closed, since the structure was relaxed without one, which can move the bonds that set it.", "The undoped crystal's own electrons and holes change the coefficient by 10 μV/K or more up to 10²⁰ per cm³ at 300 K, up to 10²¹ at 600 K and up to 10²¹ at 900 K, and the second set's often at heavier doping and lower temperature too. Those values, of which some even have their sign reversed, hang on the overlap, and on giving electrons and holes the same relaxation time.", "The undoped values hang on the overlap, and the coefficient above all on the assumption that electrons and holes have the same relaxation time. At 300, 600 and 900 K the two sets disagree even in its sign, so the bands alone don't settle it.", "The highest power factor is sought among the dopings of 10¹⁷ to 10²¹ per cm³ that give the coefficient the carriers' own sign, and leave the Fermi level within 0.5 eV of the overlap. At 300, 600 and 900 K it is still rising at one of those limits. At 300, 600 and 900 K its coefficient is under 100 μV/K in size, so the carriers' own conduction of heat would leave a poor thermoelectric."]}, "run_times": {"this_property": ["r²SCAN+SOC single point with band energies, 12 runs (10 atoms, 240 k-points): from 25 s (bands at 9 k-points) to 67 s (bands at 99 k-points) on 16 vCPUs, summing to 9.6 min.", "Gaussian-process model of a hybrid's correction to the bands, 5 runs: 1 to 2 s each on 4 vCPUs (AMD EPYC), summing to 9 s.", "HSE06+SOC single point with band energies, 4 runs (10 atoms, 18 k-points, light settings): from 8.1 min (bands at 12 k-points) to 11 min (bands at 18 k-points) on 16 vCPUs (AMD EPYC), summing to 38 min.", "BoltzTraP2, band interpolation and Boltzmann transport (10 atoms, 10 bands, 648 irreducible k-points): 36 s on 4 vCPUs (AMD EPYC).", "BoltzTraP2, band interpolation and search for valleys (10 atoms, 10 bands, 648 irreducible k-points): 27 s on 4 vCPUs (AMD EPYC).", "Together these used 13 vCPU-hours."]}}